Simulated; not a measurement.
{"material": "amorphous Ti₀.₆Zr₀.₄O₁.₂₂N₀.₅₂ on 4H-SiC", "family": "amorphous insulators on GaN and silicon carbide", "design": {"channel": "4H-SiC", "host": "Ti", "guest": "Zr", "share": 0.4, "nitrogen": 0.3}, "what": "one periodic stack of amorphous Ti₀.₆Zr₀.₄O₁.₂₂N₀.₅₂ and 4H-SiC(0001), with two interfaces", "formula": "Ti22Zr15C120H24N22O53Si120", "method": "Quenched from the melt with the learned potential PET-MAD, and partly relaxed in r²SCAN with the channel's inner planes held. The barriers use this stack's line-up, HSE06 edges for the channel, and dielectric-dependent PBE0 edges for the vibrating glass. The channel is two mirrored halves, whose backs are capped with hydrogen and face each other across a gap.", "check_against_measurements": {"summary": "Barriers for holes were compared with 18 photoemission values from three groups, mostly of simple oxides on GaN. A change of insulator within one group's values was 0.63 eV off, against 1.03 eV for predicting no change, but among the metal oxides alone it was hardly better than predicting no change. Barriers for electrons failed the same check (1.6 eV off, no better than no change), and oxynitrides, the interface's own dipole and the other properties are unchecked.", "properties": {"barrier for holes": {"bar": "missed, with an error in a change of 0.63 eV, where 0.5 was allowed and predicting no change gives 1.03", "least_change_taken_as_resolved": "0.65 eV"}}, "failed": {"barrier for electrons": "an error in a change of 1.63 eV, against a bar of 0.50 and 1.60 for predicting no change"}}, "known_limit": "Against 12 measured cases on GaN and SiC, ten of this method's conduction edges were within about 0.8 eV, as often high as low. MgO's was about 3 eV too low, and that of an oxide of Al and Ti 1.5 eV too high. So a change in the barrier for electrons between insulators was no better than predicting none.", "caveats": ["By our own rule, a cell is partly crystallised if its cations' strongest Bragg peak is over half a perfect crystal's. Glassy ones have 0.15 to 0.4 of it, and some lie between.", "The hybrid's gaps of these glasses can miss those of real films by about 2 eV either way. Silica's is 9.9 eV against a measured 8.9 (Afanas'ev and Stesmans, 2000), and MgO's barriers on GaN are 2.3 eV for holes and 0.1 for electrons, against a measured 1.2 and 2.8 (Supardan and colleagues, 2019)."], "quench_ps": 13.8, "partly_crystallised": false, "strongest_bragg_peak_of_the_cations": 0.258, "barriers_ev": {"electrons": -0.791, "holes": 0.91}, "r2scan_gap_at_one_k_point_ev": 1.494, "largest_force_left_ev_angstrom": 0.056, "structure_from_learned_potential": {"lattice_angstrom": [[9.228, 5.328, 0.0], [-9.228, 5.328, 0.0], [0.0, 0.0, 43.382]], "sites_fractional": [["Si", 0.0004, 0.5003, 0.6322], ["Si", 0.1692, 0.834, 0.6306], ["Si", 0.0009, 0.0004, 0.6297], ["Si", 0.1675, 0.3314, 0.6327], ["Si", 0.3292, 0.6634, 0.633], ["Si", 0.3356, 0.1659, 0.6315], ["Si", 0.5, 0.5, 0.6309], ["Si", 0.6661, 0.833, 0.6331], ["Si", 0.5015, 0.0011, 0.6338], ["Si", 0.666, 0.336, 0.6325], ["Si", 0.8386, 0.6724, 0.6319], ["Si", 0.838, 0.1659, 0.6343], ["C", 0.1665, 0.6661, 0.6172], ["C", 0.3356, 0.9996, 0.6172], ["C", 0.1688, 0.1669, 0.6169], ["C", 0.3332, 0.4999, 0.6176], ["C", 0.4981, 0.8318, 0.6188], ["C", 0.5005, 0.3343, 0.6168], ["C", 0.6688, 0.6676, 0.6179], ["C", 0.8324, 0.9986, 0.6172], ["C", 0.6702, 0.1692, 0.619], ["C", 0.8338, 0.5021, 0.6184], ["C", 0.0027, 0.8344, 0.6165], ["C", 0.0011, 0.3336, 0.6183], ["Si", 0.1669, 0.6665, 0.5737], ["Si", 0.334, 0.9999, 0.5738], ["Si", 0.1672, 0.167, 0.5736], ["Si", 0.3331, 0.5001, 0.5739], ["Si", 0.4995, 0.8332, 0.5746], ["Si", 0.4999, 0.3332, 0.5736], ["Si", 0.6672, 0.667, 0.574], ["Si", 0.8327, 0.9999, 0.5739], ["Si", 0.6675, 0.1672, 0.5747], ["Si", 0.8331, 0.5, 0.5741], ["Si", 0.0002, 0.8333, 0.5732], ["Si", 0.9998, 0.3331, 0.5744], ["C", 0.1667, 0.5, 0.5593], ["C", 0.3333, 0.8333, 0.5593], ["C", 0.1667, 1.0, 0.5593], ["C", 0.3333, 0.3333, 0.5593], ["C", 0.5, 0.6667, 0.5593], ["C", 0.5, 0.1667, 0.5593], ["C", 0.6667, 0.5, 0.5593], ["C", 0.8333, 0.8333, 0.5593], ["C", 0.6667, 1.0, 0.5593], ["C", 0.8333, 0.3333, 0.5593], ["C", 0.0, 0.6667, 0.5593], ["C", 0.0, 0.1667, 0.5593], ["Si", 0.1667, 0.5, 0.5156], ["Si", 0.3333, 0.8333, 0.5156], ["Si", 0.1667, 1.0, 0.5156], ["Si", 0.3333, 0.3333, 0.5156], ["Si", 0.5, 0.6667, 0.5156], ["Si", 0.5, 0.1667, 0.5156], ["Si", 0.6667, 0.5, 0.5156], ["Si", 0.8333, 0.8333, 0.5156], ["Si", 0.6667, 1.0, 0.5156], ["Si", 0.8333, 0.3333, 0.5156], ["Si", 0.0, 0.6667, 0.5156], ["Si", 0.0, 0.1667, 0.5156], ["C", 0.1667, 0.6667, 0.5011], ["C", 0.3333, 0.0, 0.5011], ["C", 0.1667, 0.1667, 0.5011], ["C", 0.3333, 0.5, 0.5011], ["C", 0.5, 0.8333, 0.5011], ["C", 0.5, 0.3333, 0.5011], ["C", 0.6667, 0.6667, 0.5011], ["C", 0.8333, 0.0, 0.5011], ["C", 0.6667, 0.1667, 0.5011], ["C", 0.8333, 0.5, 0.5011], ["C", 0.0, 0.8333, 0.5011], ["C", 0.0, 0.3333, 0.5011], ["Si", 0.1667, 0.6667, 0.4576], ["Si", 0.3333, 0.0, 0.4576], ["Si", 0.1667, 0.1667, 0.4576], ["Si", 0.3333, 0.5, 0.4576], ["Si", 0.5, 0.8333, 0.4576], ["Si", 0.5, 0.3333, 0.4576], ["Si", 0.6667, 0.6667, 0.4576], ["Si", 0.8333, 0.0, 0.4576], ["Si", 0.6667, 0.1667, 0.4576], ["Si", 0.8333, 0.5, 0.4576], ["Si", 0.0, 0.8333, 0.4576], ["Si", 0.0, 0.3333, 0.4576], ["C", 1.0, 0.5, 0.4432], ["C", 0.1667, 0.8333, 0.4432], ["C", 0.0, 0.0, 0.4432], ["C", 0.1667, 0.3333, 0.4432], ["C", 0.3333, 0.6667, 0.4432], ["C", 0.3333, 0.1667, 0.4432], ["C", 0.5, 0.5, 0.4432], ["C", 0.6667, 0.8333, 0.4432], ["C", 0.5, 1.0, 0.4432], ["C", 0.6667, 0.3333, 0.4432], ["C", 0.8333, 0.6667, 0.4432], ["C", 0.8333, 0.1667, 0.4432], ["Si", 1.0, 0.5, 0.3995], ["Si", 0.1667, 0.8333, 0.3995], ["Si", 0.0, 0.0, 0.3995], ["Si", 0.1667, 0.3333, 0.3995], ["Si", 0.3333, 0.6667, 0.3995], ["Si", 0.3333, 0.1667, 0.3995], ["Si", 0.5, 0.5, 0.3995], ["Si", 0.6667, 0.8333, 0.3995], ["Si", 0.5, 1.0, 0.3995], ["Si", 0.6667, 0.3333, 0.3995], ["Si", 0.8333, 0.6667, 0.3995], ["Si", 0.8333, 0.1667, 0.3995], ["C", 0.1667, 0.6667, 0.385], ["C", 0.3333, 0.0, 0.385], ["C", 0.1667, 0.1667, 0.385], ["C", 0.3333, 0.5, 0.385], ["C", 0.5, 0.8333, 0.385], ["C", 0.5, 0.3333, 0.385], ["C", 0.6667, 0.6667, 0.385], ["C", 0.8333, 0.0, 0.385], ["C", 0.6667, 0.1667, 0.385], ["C", 0.8333, 0.5, 0.385], ["C", 0.0, 0.8333, 0.385], ["C", 0.0, 0.3333, 0.385], ["H", 0.1667, 0.6667, 0.3603], ["H", 0.3333, 0.0, 0.3603], ["H", 0.1667, 0.1667, 0.3603], ["H", 0.3333, 0.5, 0.3603], ["H", 0.5, 0.8333, 0.3603], ["H", 0.5, 0.3333, 0.3603], ["H", 0.6667, 0.6667, 0.3603], ["H", 0.8333, 0.0, 0.3603], ["H", 0.6667, 0.1667, 0.3603], ["H", 0.8333, 0.5, 0.3603], ["H", 0.0, 0.8333, 0.3603], ["H", 0.0, 0.3333, 0.3603], ["Si", 0.0022, 0.5078, 0.0005], ["Si", 0.1678, 0.8385, 0.9994], ["Si", 0.9974, 0.0064, 0.9999], ["Si", 0.1655, 0.3378, 0.0], ["Si", 0.3344, 0.6732, 0.9997], ["Si", 0.3314, 0.1698, 0.9992], ["Si", 0.5033, 0.5072, 0.9998], ["Si", 0.6674, 0.8396, 0.0003], ["Si", 0.4984, 0.0053, 0.9996], ["Si", 0.6661, 0.3386, 0.9989], ["Si", 0.8326, 0.6705, 0.9995], ["Si", 0.8308, 0.1718, 0.0007], ["C", 0.1678, 0.6724, 0.0145], ["C", 0.332, 0.0041, 0.0143], ["C", 0.1661, 0.1711, 0.0142], ["C", 0.3339, 0.5048, 0.0137], ["C", 0.4998, 0.8385, 0.0144], ["C", 0.4995, 0.337, 0.0139], ["C", 0.6679, 0.6724, 0.0146], ["C", 0.8325, 0.0056, 0.0154], ["C", 0.6647, 0.172, 0.0143], ["C", 0.8333, 0.5035, 0.014], ["C", 0.0002, 0.8381, 0.0131], ["C", 1.0, 0.3388, 0.0143], ["Si", 0.167, 0.6679, 0.0581], ["Si", 0.333, 0.0006, 0.0578], ["Si", 0.1668, 0.1676, 0.0579], ["Si", 0.3336, 0.5009, 0.0577], ["Si", 0.5, 0.8343, 0.0579], ["Si", 0.5001, 0.3338, 0.0577], ["Si", 0.667, 0.6677, 0.058], ["Si", 0.8333, 0.001, 0.0583], ["Si", 0.666, 0.1676, 0.0579], ["Si", 0.833, 0.5002, 0.0578], ["Si", 0.0, 0.8342, 0.0575], ["Si", 0.0001, 0.3342, 0.058], ["C", 0.1667, 0.5, 0.0724], ["C", 0.3333, 0.8333, 0.0724], ["C", 0.1667, 1.0, 0.0724], ["C", 0.3333, 0.3333, 0.0724], ["C", 0.5, 0.6667, 0.0724], ["C", 0.5, 0.1667, 0.0724], ["C", 0.6667, 0.5, 0.0724], ["C", 0.8333, 0.8333, 0.0724], ["C", 0.6667, 1.0, 0.0724], ["C", 0.8333, 0.3333, 0.0724], ["C", 0.0, 0.6667, 0.0724], ["C", 0.0, 0.1667, 0.0724], ["Si", 0.1667, 0.5, 0.1161], ["Si", 0.3333, 0.8333, 0.1161], ["Si", 0.1667, 1.0, 0.1161], ["Si", 0.3333, 0.3333, 0.1161], ["Si", 0.5, 0.6667, 0.1161], ["Si", 0.5, 0.1667, 0.1161], ["Si", 0.6667, 0.5, 0.1161], ["Si", 0.8333, 0.8333, 0.1161], ["Si", 0.6667, 1.0, 0.1161], ["Si", 0.8333, 0.3333, 0.1161], ["Si", 0.0, 0.6667, 0.1161], ["Si", 0.0, 0.1667, 0.1161], ["C", 0.1667, 0.6667, 0.1306], ["C", 0.3333, 0.0, 0.1306], ["C", 0.1667, 0.1667, 0.1306], ["C", 0.3333, 0.5, 0.1306], ["C", 0.5, 0.8333, 0.1306], ["C", 0.5, 0.3333, 0.1306], ["C", 0.6667, 0.6667, 0.1306], ["C", 0.8333, 0.0, 0.1306], ["C", 0.6667, 0.1667, 0.1306], ["C", 0.8333, 0.5, 0.1306], ["C", 0.0, 0.8333, 0.1306], ["C", 0.0, 0.3333, 0.1306], ["Si", 0.1667, 0.6667, 0.1741], ["Si", 0.3333, 0.0, 0.1741], ["Si", 0.1667, 0.1667, 0.1741], ["Si", 0.3333, 0.5, 0.1741], ["Si", 0.5, 0.8333, 0.1741], ["Si", 0.5, 0.3333, 0.1741], ["Si", 0.6667, 0.6667, 0.1741], ["Si", 0.8333, 0.0, 0.1741], ["Si", 0.6667, 0.1667, 0.1741], ["Si", 0.8333, 0.5, 0.1741], ["Si", 0.0, 0.8333, 0.1741], ["Si", 0.0, 0.3333, 0.1741], ["C", 1.0, 0.5, 0.1885], ["C", 0.1667, 0.8333, 0.1885], ["C", 0.0, 0.0, 0.1885], ["C", 0.1667, 0.3333, 0.1885], ["C", 0.3333, 0.6667, 0.1885], ["C", 0.3333, 0.1667, 0.1885], ["C", 0.5, 0.5, 0.1885], ["C", 0.6667, 0.8333, 0.1885], ["C", 0.5, 1.0, 0.1885], ["C", 0.6667, 0.3333, 0.1885], ["C", 0.8333, 0.6667, 0.1885], ["C", 0.8333, 0.1667, 0.1885], ["Si", 1.0, 0.5, 0.2322], ["Si", 0.1667, 0.8333, 0.2322], ["Si", 0.0, 0.0, 0.2322], ["Si", 0.1667, 0.3333, 0.2322], ["Si", 0.3333, 0.6667, 0.2322], ["Si", 0.3333, 0.1667, 0.2322], ["Si", 0.5, 0.5, 0.2322], ["Si", 0.6667, 0.8333, 0.2322], ["Si", 0.5, 1.0, 0.2322], ["Si", 0.6667, 0.3333, 0.2322], ["Si", 0.8333, 0.6667, 0.2322], ["Si", 0.8333, 0.1667, 0.2322], ["C", 0.1667, 0.6667, 0.2467], ["C", 0.3333, 0.0, 0.2467], ["C", 0.1667, 0.1667, 0.2467], ["C", 0.3333, 0.5, 0.2467], ["C", 0.5, 0.8333, 0.2467], ["C", 0.5, 0.3333, 0.2467], ["C", 0.6667, 0.6667, 0.2467], ["C", 0.8333, 0.0, 0.2467], ["C", 0.6667, 0.1667, 0.2467], ["C", 0.8333, 0.5, 0.2467], ["C", 0.0, 0.8333, 0.2467], ["C", 0.0, 0.3333, 0.2467], ["H", 0.1667, 0.6667, 0.2714], ["H", 0.3333, 0.0, 0.2714], ["H", 0.1667, 0.1667, 0.2714], ["H", 0.3333, 0.5, 0.2714], ["H", 0.5, 0.8333, 0.2714], ["H", 0.5, 0.3333, 0.2714], ["H", 0.6667, 0.6667, 0.2714], ["H", 0.8333, 0.0, 0.2714], ["H", 0.6667, 0.1667, 0.2714], ["H", 0.8333, 0.5, 0.2714], ["H", 0.0, 0.8333, 0.2714], ["H", 0.0, 0.3333, 0.2714], ["Ti", 0.9193, 0.6783, 0.8698], ["O", 0.0081, 0.998, 0.6678], ["O", 0.9044, 0.8412, 0.8545], ["O", 0.1613, 0.8278, 0.6689], ["O", 0.7579, 0.1004, 0.8214], ["Ti", 0.9218, 0.9446, 0.7513], ["Ti", 0.2477, 0.8334, 0.8667], ["O", 0.8192, 0.6525, 0.9621], ["O", 0.0058, 0.2218, 0.9025], ["O", 0.0619, 0.1212, 0.8433], ["N", 0.321, 0.8389, 0.9097], ["O", 0.9841, 0.822, 0.7815], ["Zr", 0.164, 0.4118, 0.8718], ["O", 0.3444, 0.4922, 0.8445], ["O", 0.5068, 0.96, 0.7834], ["O", 0.5242, 0.4166, 0.8368], ["Zr", 0.2567, 0.1707, 0.7527], ["N", 0.6095, 0.2407, 0.8463], ["O", 0.6659, 0.021, 0.9139], ["O", 0.7542, 0.6495, 0.8963], ["O", 0.6554, 0.8198, 0.8423], ["O", 0.2946, 0.0618, 0.8477], ["O", 0.6507, 0.3461, 0.6708], ["Zr", 0.3633, 0.7567, 0.7652], ["N", 0.8479, 0.5031, 0.8465], ["Ti", 0.5075, 0.1746, 0.6924], ["O", 0.6089, 0.2663, 0.7869], ["O", 0.3296, 0.342, 0.7834], ["O", 0.8725, 0.9531, 0.903], ["O", 0.7254, 0.4586, 0.7288], ["O", 0.6468, 0.1539, 0.7227], ["Ti", 0.6684, 0.5183, 0.9374], ["Zr", 0.759, 0.3164, 0.7514], ["Ti", 0.0159, 0.1526, 0.6938], ["O", 0.5089, 0.5458, 0.7278], ["Ti", 0.6851, 0.4278, 0.8134], ["O", 0.1632, 0.3055, 0.7315], ["Zr", 0.4425, 0.2602, 0.8719], ["N", 0.9811, 0.351, 0.8453], ["O", 0.4185, 0.1998, 0.7277], ["Ti", 0.6308, 0.1566, 0.9329], ["N", 0.5122, 0.0153, 0.6733], ["Ti", 0.6244, 0.7113, 0.7585], ["N", 0.1579, 0.6843, 0.7856], ["N", 0.3192, 0.164, 0.9593], ["Ti", 0.8243, 0.0062, 0.9414], ["N", 0.042, 0.6881, 0.8998], ["O", 0.9039, 0.2541, 0.7673], ["Ti", 0.1003, 0.4194, 0.7537], ["Ti", 0.0595, 0.557, 0.824], ["Ti", 0.0774, 0.096, 0.8863], ["N", 0.4949, 0.015, 0.9597], ["Ti", 0.7432, 0.8029, 0.8791], ["O", 0.6292, 0.5584, 0.789], ["Zr", 0.4605, 0.0765, 0.815], ["O", 0.8034, 0.3246, 0.9063], ["O", 0.8596, 0.0452, 0.7269], ["N", 0.0884, 0.0119, 0.7238], ["O", 0.1658, 0.512, 0.9123], ["N", 0.5149, 0.5072, 0.9601], ["Ti", 0.6436, 0.9155, 0.8059], ["O", 0.53, 0.7255, 0.8939], ["Ti", 0.0026, 0.6703, 0.7651], ["Zr", 0.0953, 0.9654, 0.8173], ["Ti", 0.1553, 0.6838, 0.9297], ["N", 0.0729, 0.743, 0.7237], ["Zr", 0.6678, 0.9876, 0.7002], ["O", 0.3371, 0.6855, 0.9619], ["O", 0.354, 0.1641, 0.6686], ["O", 0.5259, 0.3974, 0.9085], ["O", 0.5483, 0.8143, 0.7355], ["N", 0.2492, 0.5896, 0.7302], ["Zr", 0.3334, 0.3373, 0.9361], ["O", 0.8518, 0.6922, 0.6706], ["N", 0.8271, 0.1788, 0.9609], ["O", 0.1756, 0.8387, 0.9609], ["O", 0.9805, 0.0141, 0.9626], ["N", 0.1697, 0.3199, 0.6722], ["O", 0.084, 0.7768, 0.8382], ["O", 0.5006, 0.5056, 0.6693], ["Zr", 0.9758, 0.347, 0.933], ["N", 0.8546, 0.1478, 0.6735], ["Zr", 0.3266, 0.4874, 0.6993], ["O", 0.9774, 0.4714, 0.7331], ["Ti", 0.7974, 0.3172, 0.8623], ["O", 0.1676, 0.9991, 0.9043], ["N", 0.4655, 0.6866, 0.7947], ["Zr", 0.6773, 0.5658, 0.7012], ["O", 0.4754, 0.1386, 0.9075], ["O", 0.0034, 0.5124, 0.6699], ["N", 0.4231, 0.899, 0.844], ["O", 0.6605, 0.832, 0.6707], ["N", 0.6701, 0.8528, 0.9608], ["Ti", 0.0368, 0.8543, 0.6955], ["Ti", 0.1203, 0.62, 0.7018], ["O", 0.0487, 0.0899, 0.7833], ["Zr", 0.4949, 0.8256, 0.9311], ["N", 0.2034, 0.6291, 0.8549], ["Ti", 0.4418, 0.4896, 0.8064], ["O", 0.1644, 0.3416, 0.9616], ["O", 0.6676, 0.3461, 0.96], ["N", 0.7564, 0.8838, 0.7804], ["O", 0.791, 0.7537, 0.7307], ["N", 0.2562, 0.2762, 0.8901], ["O", 0.0161, 0.52, 0.9622], ["Ti", 0.3056, 0.009, 0.9324], ["O", 0.8635, 0.5008, 0.7874], ["Zr", 0.433, 0.7131, 0.851], ["Zr", 0.9661, 0.2081, 0.8086], ["O", 0.2796, 0.0506, 0.7888], ["O", 0.1268, 0.4296, 0.7962], ["O", 0.3055, 0.6416, 0.6712]]}, "structure_after_r2scan": {"lattice_angstrom": [[9.228, 5.328, 0.0], [-9.228, 5.328, 0.0], [0.0, 0.0, 43.382]], "sites_fractional": [["Si", 0.9996, 0.4983, 0.6314], ["Si", 0.1684, 0.8334, 0.6308], ["Si", 0.0001, 0.9968, 0.6301], ["Si", 0.1664, 0.3285, 0.6323], ["Si", 0.3285, 0.6596, 0.6333], ["Si", 0.3363, 0.1641, 0.6313], ["Si", 0.5002, 0.4979, 0.6305], ["Si", 0.6654, 0.8303, 0.6322], ["Si", 0.5004, 0.9974, 0.6333], ["Si", 0.6656, 0.3337, 0.6321], ["Si", 0.8369, 0.6688, 0.6314], ["Si", 0.837, 0.1633, 0.6335], ["C", 0.1668, 0.6653, 0.6176], ["C", 0.3352, 0.9978, 0.617], ["C", 0.1681, 0.1637, 0.6172], ["C", 0.3329, 0.4973, 0.6175], ["C", 0.497, 0.8286, 0.6186], ["C", 0.5004, 0.3325, 0.6166], ["C", 0.6682, 0.6654, 0.6176], ["C", 0.8325, 0.9965, 0.617], ["C", 0.6691, 0.1667, 0.6189], ["C", 0.8329, 0.4995, 0.6179], ["C", 0.0013, 0.8319, 0.6165], ["C", 0.0005, 0.3317, 0.6179], ["Si", 0.1672, 0.6666, 0.5739], ["Si", 0.3339, 0.9995, 0.5737], ["Si", 0.1671, 0.1664, 0.5737], ["Si", 0.3329, 0.4995, 0.5739], ["Si", 0.4989, 0.8323, 0.5745], ["Si", 0.5, 0.333, 0.5735], ["Si", 0.6671, 0.6667, 0.5738], ["Si", 0.8328, 0.9995, 0.5738], ["Si", 0.6674, 0.1668, 0.5746], ["Si", 0.8328, 0.4996, 0.5739], ["Si", 0.0, 0.833, 0.5732], ["Si", 0.9998, 0.3327, 0.5742], ["C", 0.1667, 0.5, 0.5593], ["C", 0.3333, 0.8333, 0.5593], ["C", 0.1667, 1.0, 0.5593], ["C", 0.3333, 0.3333, 0.5593], ["C", 0.5, 0.6667, 0.5593], ["C", 0.5, 0.1667, 0.5593], ["C", 0.6667, 0.5, 0.5593], ["C", 0.8333, 0.8333, 0.5593], ["C", 0.6667, 1.0, 0.5593], ["C", 0.8333, 0.3333, 0.5593], ["C", 0.0, 0.6667, 0.5593], ["C", 0.0, 0.1667, 0.5593], ["Si", 0.1667, 0.5, 0.5156], ["Si", 0.3333, 0.8333, 0.5156], ["Si", 0.1667, 1.0, 0.5156], ["Si", 0.3333, 0.3333, 0.5156], ["Si", 0.5, 0.6667, 0.5156], ["Si", 0.5, 0.1667, 0.5156], ["Si", 0.6667, 0.5, 0.5156], ["Si", 0.8333, 0.8333, 0.5156], ["Si", 0.6667, 1.0, 0.5156], ["Si", 0.8333, 0.3333, 0.5156], ["Si", 0.0, 0.6667, 0.5156], ["Si", 0.0, 0.1667, 0.5156], ["C", 0.1667, 0.6667, 0.5011], ["C", 0.3333, 0.0, 0.5011], ["C", 0.1667, 0.1667, 0.5011], ["C", 0.3333, 0.5, 0.5011], ["C", 0.5, 0.8333, 0.5011], ["C", 0.5, 0.3333, 0.5011], ["C", 0.6667, 0.6667, 0.5011], ["C", 0.8333, 0.0, 0.5011], ["C", 0.6667, 0.1667, 0.5011], ["C", 0.8333, 0.5, 0.5011], ["C", 0.0, 0.8333, 0.5011], ["C", 0.0, 0.3333, 0.5011], ["Si", 0.1667, 0.6667, 0.4576], ["Si", 0.3333, 0.0, 0.4576], ["Si", 0.1667, 0.1667, 0.4576], ["Si", 0.3333, 0.5, 0.4576], ["Si", 0.5, 0.8333, 0.4576], ["Si", 0.5, 0.3333, 0.4576], ["Si", 0.6667, 0.6667, 0.4576], ["Si", 0.8333, 0.0, 0.4576], ["Si", 0.6667, 0.1667, 0.4576], ["Si", 0.8333, 0.5, 0.4576], ["Si", 0.0, 0.8333, 0.4576], ["Si", 0.0, 0.3333, 0.4576], ["C", 1.0, 0.5, 0.4432], ["C", 0.1667, 0.8333, 0.4432], ["C", 0.0, 0.0, 0.4432], ["C", 0.1667, 0.3333, 0.4432], ["C", 0.3333, 0.6667, 0.4432], ["C", 0.3333, 0.1667, 0.4432], ["C", 0.5, 0.5, 0.4432], ["C", 0.6667, 0.8333, 0.4432], ["C", 0.5, 1.0, 0.4432], ["C", 0.6667, 0.3333, 0.4432], ["C", 0.8333, 0.6667, 0.4432], ["C", 0.8333, 0.1667, 0.4432], ["Si", 1.0, 0.5, 0.3995], ["Si", 0.1667, 0.8333, 0.3995], ["Si", 0.0, 0.0, 0.3995], ["Si", 0.1667, 0.3333, 0.3995], ["Si", 0.3333, 0.6667, 0.3995], ["Si", 0.3333, 0.1667, 0.3995], ["Si", 0.5, 0.5, 0.3995], ["Si", 0.6667, 0.8333, 0.3995], ["Si", 0.5, 1.0, 0.3995], ["Si", 0.6667, 0.3333, 0.3995], ["Si", 0.8333, 0.6667, 0.3995], ["Si", 0.8333, 0.1667, 0.3995], ["C", 0.1667, 0.6667, 0.385], ["C", 0.3333, 0.0, 0.385], ["C", 0.1667, 0.1667, 0.385], ["C", 0.3333, 0.5, 0.385], ["C", 0.5, 0.8333, 0.385], ["C", 0.5, 0.3333, 0.385], ["C", 0.6667, 0.6667, 0.385], ["C", 0.8333, 0.0, 0.385], ["C", 0.6667, 0.1667, 0.385], ["C", 0.8333, 0.5, 0.385], ["C", 0.0, 0.8333, 0.385], ["C", 0.0, 0.3333, 0.385], ["H", 0.1667, 0.6667, 0.3603], ["H", 0.3333, 0.0, 0.3603], ["H", 0.1667, 0.1667, 0.3603], ["H", 0.3333, 0.5, 0.3603], ["H", 0.5, 0.8333, 0.3603], ["H", 0.5, 0.3333, 0.3603], ["H", 0.6667, 0.6667, 0.3603], ["H", 0.8333, 0.0, 0.3603], ["H", 0.6667, 0.1667, 0.3603], ["H", 0.8333, 0.5, 0.3603], ["H", 0.0, 0.8333, 0.3603], ["H", 0.0, 0.3333, 0.3603], ["Si", 0.0019, 0.5041, 0.0004], ["Si", 0.1667, 0.8342, 0.9994], ["Si", 0.9972, 0.0029, 1.0], ["Si", 0.165, 0.334, 0.0004], ["Si", 0.3333, 0.6692, 0.9998], ["Si", 0.3307, 0.1658, 0.9993], ["Si", 0.5019, 0.5029, 0.9999], ["Si", 0.6662, 0.8351, 0.0004], ["Si", 0.4975, 0.0011, 0.9995], ["Si", 0.6653, 0.3352, 0.9993], ["Si", 0.8313, 0.6665, 0.9992], ["Si", 0.8302, 0.1682, 0.0006], ["C", 0.1671, 0.6691, 0.0145], ["C", 0.3313, 0.0003, 0.0142], ["C", 0.1655, 0.1678, 0.0144], ["C", 0.3332, 0.5016, 0.0137], ["C", 0.499, 0.8349, 0.0145], ["C", 0.4988, 0.3337, 0.014], ["C", 0.6672, 0.6686, 0.0145], ["C", 0.8319, 0.0022, 0.0153], ["C", 0.664, 0.1686, 0.0142], ["C", 0.8332, 0.5008, 0.0139], ["C", 0.9993, 0.8345, 0.0128], ["C", 0.9994, 0.3355, 0.0143], ["Si", 0.1669, 0.6673, 0.058], ["Si", 0.3329, 1.0, 0.0578], ["Si", 0.1665, 0.1667, 0.0579], ["Si", 0.3335, 0.5003, 0.0577], ["Si", 0.4998, 0.8337, 0.0579], ["Si", 0.4997, 0.3331, 0.0577], ["Si", 0.6667, 0.6669, 0.0579], ["Si", 0.8329, 0.0003, 0.0583], ["Si", 0.6659, 0.1669, 0.0579], ["Si", 0.8331, 0.4998, 0.0577], ["Si", 0.9998, 0.8334, 0.0574], ["Si", 0.9998, 0.3335, 0.058], ["C", 0.1667, 0.5, 0.0724], ["C", 0.3333, 0.8333, 0.0724], ["C", 0.1667, 1.0, 0.0724], ["C", 0.3333, 0.3333, 0.0724], ["C", 0.5, 0.6667, 0.0724], ["C", 0.5, 0.1667, 0.0724], ["C", 0.6667, 0.5, 0.0724], ["C", 0.8333, 0.8333, 0.0724], ["C", 0.6667, 1.0, 0.0724], ["C", 0.8333, 0.3333, 0.0724], ["C", 0.0, 0.6667, 0.0724], ["C", 0.0, 0.1667, 0.0724], ["Si", 0.1667, 0.5, 0.1161], ["Si", 0.3333, 0.8333, 0.1161], ["Si", 0.1667, 1.0, 0.1161], ["Si", 0.3333, 0.3333, 0.1161], ["Si", 0.5, 0.6667, 0.1161], ["Si", 0.5, 0.1667, 0.1161], ["Si", 0.6667, 0.5, 0.1161], ["Si", 0.8333, 0.8333, 0.1161], ["Si", 0.6667, 1.0, 0.1161], ["Si", 0.8333, 0.3333, 0.1161], ["Si", 0.0, 0.6667, 0.1161], ["Si", 0.0, 0.1667, 0.1161], ["C", 0.1667, 0.6667, 0.1306], ["C", 0.3333, 0.0, 0.1306], ["C", 0.1667, 0.1667, 0.1306], ["C", 0.3333, 0.5, 0.1306], ["C", 0.5, 0.8333, 0.1306], ["C", 0.5, 0.3333, 0.1306], ["C", 0.6667, 0.6667, 0.1306], ["C", 0.8333, 0.0, 0.1306], ["C", 0.6667, 0.1667, 0.1306], ["C", 0.8333, 0.5, 0.1306], ["C", 0.0, 0.8333, 0.1306], ["C", 0.0, 0.3333, 0.1306], ["Si", 0.1667, 0.6667, 0.1741], ["Si", 0.3333, 0.0, 0.1741], ["Si", 0.1667, 0.1667, 0.1741], ["Si", 0.3333, 0.5, 0.1741], ["Si", 0.5, 0.8333, 0.1741], ["Si", 0.5, 0.3333, 0.1741], ["Si", 0.6667, 0.6667, 0.1741], ["Si", 0.8333, 0.0, 0.1741], ["Si", 0.6667, 0.1667, 0.1741], ["Si", 0.8333, 0.5, 0.1741], ["Si", 0.0, 0.8333, 0.1741], ["Si", 0.0, 0.3333, 0.1741], ["C", 1.0, 0.5, 0.1885], ["C", 0.1667, 0.8333, 0.1885], ["C", 0.0, 0.0, 0.1885], ["C", 0.1667, 0.3333, 0.1885], ["C", 0.3333, 0.6667, 0.1885], ["C", 0.3333, 0.1667, 0.1885], ["C", 0.5, 0.5, 0.1885], ["C", 0.6667, 0.8333, 0.1885], ["C", 0.5, 1.0, 0.1885], ["C", 0.6667, 0.3333, 0.1885], ["C", 0.8333, 0.6667, 0.1885], ["C", 0.8333, 0.1667, 0.1885], ["Si", 1.0, 0.5, 0.2322], ["Si", 0.1667, 0.8333, 0.2322], ["Si", 0.0, 0.0, 0.2322], ["Si", 0.1667, 0.3333, 0.2322], ["Si", 0.3333, 0.6667, 0.2322], ["Si", 0.3333, 0.1667, 0.2322], ["Si", 0.5, 0.5, 0.2322], ["Si", 0.6667, 0.8333, 0.2322], ["Si", 0.5, 1.0, 0.2322], ["Si", 0.6667, 0.3333, 0.2322], ["Si", 0.8333, 0.6667, 0.2322], ["Si", 0.8333, 0.1667, 0.2322], ["C", 0.1667, 0.6667, 0.2467], ["C", 0.3333, 0.0, 0.2467], ["C", 0.1667, 0.1667, 0.2467], ["C", 0.3333, 0.5, 0.2467], ["C", 0.5, 0.8333, 0.2467], ["C", 0.5, 0.3333, 0.2467], ["C", 0.6667, 0.6667, 0.2467], ["C", 0.8333, 0.0, 0.2467], ["C", 0.6667, 0.1667, 0.2467], ["C", 0.8333, 0.5, 0.2467], ["C", 0.0, 0.8333, 0.2467], ["C", 0.0, 0.3333, 0.2467], ["H", 0.1667, 0.6667, 0.2714], ["H", 0.3333, 0.0, 0.2714], ["H", 0.1667, 0.1667, 0.2714], ["H", 0.3333, 0.5, 0.2714], ["H", 0.5, 0.8333, 0.2714], ["H", 0.5, 0.3333, 0.2714], ["H", 0.6667, 0.6667, 0.2714], ["H", 0.8333, 0.0, 0.2714], ["H", 0.6667, 0.1667, 0.2714], ["H", 0.8333, 0.5, 0.2714], ["H", 0.0, 0.8333, 0.2714], ["H", 0.0, 0.3333, 0.2714], ["Ti", 0.9282, 0.6733, 0.8696], ["O", 0.0052, 0.992, 0.6684], ["O", 0.9292, 0.8534, 0.8574], ["O", 0.1619, 0.8369, 0.6688], ["O", 0.7612, 0.0742, 0.8223], ["Ti", 0.9206, 0.9329, 0.7517], ["Ti", 0.2618, 0.8281, 0.8656], ["O", 0.8158, 0.6467, 0.9616], ["O", 0.0081, 0.2104, 0.9032], ["O", 0.0742, 0.1212, 0.8436], ["N", 0.3194, 0.8268, 0.9089], ["O", 0.9828, 0.8122, 0.7837], ["Zr", 0.1642, 0.3937, 0.8718], ["O", 0.3491, 0.4753, 0.8448], ["O", 0.5114, 0.9446, 0.7833], ["O", 0.5108, 0.3765, 0.8338], ["Zr", 0.2574, 0.1536, 0.7529], ["N", 0.6188, 0.2253, 0.8477], ["O", 0.6657, 0.0133, 0.9141], ["O", 0.755, 0.6395, 0.8943], ["O", 0.6583, 0.7878, 0.8412], ["O", 0.3011, 0.0382, 0.8491], ["O", 0.6517, 0.342, 0.6707], ["Zr", 0.3603, 0.7387, 0.7658], ["N", 0.8493, 0.5, 0.8454], ["Ti", 0.5077, 0.1658, 0.692], ["O", 0.6165, 0.2517, 0.7875], ["O", 0.3278, 0.3331, 0.7813], ["O", 0.8693, 0.9435, 0.9041], ["O", 0.7323, 0.4438, 0.7289], ["O", 0.6459, 0.1405, 0.7224], ["Ti", 0.6641, 0.507, 0.9382], ["Zr", 0.7633, 0.2988, 0.7512], ["Ti", 0.0097, 0.1465, 0.6926], ["O", 0.5119, 0.5271, 0.7275], ["Ti", 0.6894, 0.4169, 0.8127], ["O", 0.1653, 0.2833, 0.7307], ["Zr", 0.4421, 0.2451, 0.8728], ["N", 0.9801, 0.3407, 0.8459], ["O", 0.4185, 0.1807, 0.7281], ["Ti", 0.6343, 0.1494, 0.9333], ["N", 0.5117, 0.0075, 0.673], ["Ti", 0.622, 0.6945, 0.7565], ["N", 0.1595, 0.6805, 0.7862], ["N", 0.3196, 0.1582, 0.9593], ["Ti", 0.8234, 0.9986, 0.9421], ["N", 0.0323, 0.6622, 0.901], ["O", 0.9034, 0.2335, 0.7687], ["Ti", 0.1038, 0.3925, 0.7536], ["Ti", 0.0661, 0.5507, 0.8238], ["Ti", 0.0704, 0.0737, 0.8867], ["N", 0.4933, 0.006, 0.9595], ["Ti", 0.7456, 0.7924, 0.8793], ["O", 0.6327, 0.5413, 0.7898], ["Zr", 0.4702, 0.065, 0.8151], ["O", 0.8063, 0.3179, 0.9078], ["O", 0.8612, 0.0311, 0.7254], ["N", 0.0891, 0.9855, 0.7259], ["O", 0.1704, 0.5001, 0.9119], ["N", 0.5107, 0.4986, 0.9598], ["Ti", 0.643, 0.895, 0.8057], ["O", 0.5388, 0.7222, 0.8942], ["Ti", 0.0008, 0.6647, 0.7663], ["Zr", 0.1015, 0.9572, 0.8184], ["Ti", 0.1556, 0.6741, 0.9301], ["N", 0.0541, 0.7074, 0.7231], ["Zr", 0.6649, 0.9756, 0.7001], ["O", 0.3358, 0.6785, 0.9618], ["O", 0.3595, 0.1636, 0.6685], ["O", 0.5271, 0.3897, 0.908], ["O", 0.5435, 0.795, 0.7344], ["N", 0.2471, 0.5678, 0.7319], ["Zr", 0.3293, 0.329, 0.9359], ["O", 0.8474, 0.6827, 0.6702], ["N", 0.8251, 0.1718, 0.9607], ["O", 0.1763, 0.8322, 0.9609], ["O", 0.982, 0.0106, 0.9626], ["N", 0.1662, 0.3153, 0.672], ["O", 0.0896, 0.7642, 0.839], ["O", 0.5027, 0.5014, 0.6689], ["Zr", 0.9812, 0.3393, 0.9335], ["N", 0.8526, 0.1428, 0.6729], ["Zr", 0.3297, 0.478, 0.6985], ["O", 0.9746, 0.4242, 0.7292], ["Ti", 0.8036, 0.3193, 0.864], ["O", 0.1664, 0.9858, 0.9052], ["N", 0.4656, 0.668, 0.794], ["Zr", 0.6798, 0.5456, 0.7006], ["O", 0.4755, 0.1274, 0.9082], ["O", 0.9985, 0.5065, 0.6689], ["N", 0.4321, 0.8822, 0.843], ["O", 0.6601, 0.8289, 0.6698], ["N", 0.6687, 0.845, 0.9608], ["Ti", 0.0312, 0.838, 0.696], ["Ti", 0.1035, 0.5829, 0.7038], ["O", 0.0495, 0.0764, 0.7839], ["Zr", 0.4946, 0.8188, 0.9314], ["N", 0.2095, 0.6156, 0.8541], ["Ti", 0.4429, 0.471, 0.8058], ["O", 0.1638, 0.3343, 0.962], ["O", 0.6649, 0.34, 0.9603], ["N", 0.7523, 0.8651, 0.779], ["O", 0.7909, 0.7385, 0.7304], ["N", 0.2564, 0.259, 0.8904], ["O", 0.0175, 0.5128, 0.9622], ["Ti", 0.3058, 0.0017, 0.9335], ["O", 0.8678, 0.4881, 0.786], ["Zr", 0.4381, 0.6939, 0.8514], ["Zr", 0.9669, 0.1949, 0.81], ["O", 0.2864, 0.0427, 0.7903], ["O", 0.1261, 0.4193, 0.7963], ["O", 0.3053, 0.6307, 0.6715]]}, "definitions": "The barrier for holes is the channel's valence edge less the insulator's, and that for electrons is the insulator's conduction edge less the channel's. By our own rule, the glass's valence edge passes over one filled level for every 20 anions, which in oxides usually puts it 0.2 to 0.7 eV under the highest, and with nitrogen can put it further. Its conduction edge passes over up to as many empty levels that are spread over fewer than ten atoms.", "run_times": ["r²SCAN and HSE06 on the channel's crystal (8 atoms): 8 s on 16 vCPUs (Intel Xeon).", "melt, quench and vibrations of the glass with PET-MAD, 6 runs (104 atoms): 2,032 to 2,480 s each on 4 vCPUs (AMD EPYC).", "r²SCAN relaxation of the glass in the DFT code, 6 runs (104 atoms): 217 to 695 s each on 16 vCPUs (Intel Xeon).", "levels of the glass in the DFT code, once with HSE06 and twice with dielectric-dependent PBE0, 6 runs (104 atoms): 443 to 701 s each on 16 vCPUs (Intel Xeon).", "melt and quench of the insulator on the channel with PET-MAD, 10 runs (280 atoms): 1,261 to 2,161 s each on 16 vCPUs (AMD EPYC).", "r²SCAN relaxation of the stack in the DFT code, 10 runs (376 atoms): 255 to 685 s each on 16 vCPUs (Intel Xeon)."]}